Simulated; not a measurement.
{"series": "A molecule breaks one of a surface atom's bonds (the etchant: HF; the proton's relay: a group of the surface; the surface: amorphous Si₂N₂O with 1.7 NH₂, 3.4 OH and 3.4 NH per nm²; the site: 1; the atom's end groups: (OH); the atom's bonds to the solid: 3; the kind of bond: one to the solid)", "what_changes": "the bond", "about": "These values are gathered from the members' own records, and the series may have further members that aren't given here. A pair of members is compared in the methods that have both. The methods disagree on it if two put it in opposite orders, each by more than any stated margin, and it's otherwise too close to tell if one is within that margin. Signs are counted likewise. A percentage is null where the mean size is within the margin. Agreement between methods doesn't show that they're right.", "quantities": [{"quantity": "the adsorption energy, in eV", "methods_and_checks": ["Plane-wave PAW DFT on slabs in VASP 6.6.1, with no zero-point terms. A learned potential proposed the structures, r²SCAN+rVV10 converged them, and any other method is a single point on those. Where 17 saddles from the same search were set against experiments, mostly for small molecules on silicon and metals, r²SCAN+rVV10's energy from the gas was off by 0.38 eV on average (70% of their mean size), and too low in 16. Against seven measured activation energies of eliminations from silanes, halodisilanes and germanes in the gas, r²SCAN+rVV10 with zero-point terms was off by 0.18 eV on average (8%), and missed our mark on the changes between like reactions (0.28 eV off, or about 100% of their mean size). On those molecules ωB97M-V (7%) and CCSD(T) (5%) met our marks. The highest step of one atom's removal didn't predict the measured activation energies of eight whole etches of Si and SiO₂, and missed our mark. Three of those, all by halogens or their atoms, had a stage for which no path to a stable product was found, and the other five were off by 0.8 eV on average (about 80%). These checks, and any counts of repeated searches, are from calculations in our DFT code, another code. The quickest 26 of 28 steps that were searched afresh in both codes had the same sort of outcome, though in one a search found only a part of the path. Their r²SCAN+rVV10 barriers and other energies differed by a mean 0.018 eV (under 2%), and by at most 0.05 eV but for two reaction energies (0.13 and 0.28 eV), whose searches probably found different products. The other 2 weren't compared. RPBE has no dispersion term, so can put a state that dispersion binds, as it does a large adsorbed molecule, far too high. The methods' agreement is therefore also counted without it."], "members": [{"member": "to *NH (a back bond)", "note": "Its own record lists a doubt.", "r²SCAN+rVV10": -0.88, "HSE06-D3(BJ)": -0.82, "rev-vdW-DF2": -0.81, "RPBE": -0.42}, {"member": "to *O (a back bond)", "note": "Its own record lists a doubt. Its path starts with one bond already parted, for which no saddle was located.", "r²SCAN+rVV10": -0.87, "HSE06-D3(BJ)": -0.8, "rev-vdW-DF2": -0.81, "RPBE": -0.48}], "agreement": {"margin": 0.03, "all methods but RPBE": {"on_each_member's_sign": {"agree": 2, "disagree": 0}, "on_each_pair's_order": {"agree": 0, "disagree": 0, "too_close_to_tell": 1}}, "all methods": {"on_each_member's_sign": {"agree": 2, "disagree": 0}, "on_each_pair's_order": {"agree": 0, "disagree": 0, "too_close_to_tell": 1}}, "HSE06-D3(BJ) against r²SCAN+rVV10": {"on_each_member's_sign": {"agree": 2, "disagree": 0}, "on_each_pair's_order": {"agree": 0, "disagree": 0, "too_close_to_tell": 1}, "mean_difference": 0.065, "mean_absolute_difference_as_percent_of_the_mean_size": 7.4, "mean_absolute_difference_in_changes_between_members_as_percent_of_their_mean_size": null}, "rev-vdW-DF2 against r²SCAN+rVV10": {"on_each_member's_sign": {"agree": 2, "disagree": 0}, "on_each_pair's_order": {"agree": 0, "disagree": 0, "too_close_to_tell": 1}, "mean_difference": 0.065, "mean_absolute_difference_as_percent_of_the_mean_size": 7.4, "mean_absolute_difference_in_changes_between_members_as_percent_of_their_mean_size": null}, "RPBE against r²SCAN+rVV10": {"on_each_member's_sign": {"agree": 2, "disagree": 0}, "on_each_pair's_order": {"agree": 0, "disagree": 0, "too_close_to_tell": 1}, "mean_difference": 0.425, "mean_absolute_difference_as_percent_of_the_mean_size": 48.6, "mean_absolute_difference_in_changes_between_members_as_percent_of_their_mean_size": null}}}, {"quantity": "the reaction energy, in eV", "methods_and_checks": ["Plane-wave PAW DFT on slabs in VASP 6.6.1, with no zero-point terms. A learned potential proposed the structures, r²SCAN+rVV10 converged them, and any other method is a single point on those. Where 17 saddles from the same search were set against experiments, mostly for small molecules on silicon and metals, r²SCAN+rVV10's energy from the gas was off by 0.38 eV on average (70% of their mean size), and too low in 16. Against seven measured activation energies of eliminations from silanes, halodisilanes and germanes in the gas, r²SCAN+rVV10 with zero-point terms was off by 0.18 eV on average (8%), and missed our mark on the changes between like reactions (0.28 eV off, or about 100% of their mean size). On those molecules ωB97M-V (7%) and CCSD(T) (5%) met our marks. The highest step of one atom's removal didn't predict the measured activation energies of eight whole etches of Si and SiO₂, and missed our mark. Three of those, all by halogens or their atoms, had a stage for which no path to a stable product was found, and the other five were off by 0.8 eV on average (about 80%). These checks, and any counts of repeated searches, are from calculations in our DFT code, another code. The quickest 26 of 28 steps that were searched afresh in both codes had the same sort of outcome, though in one a search found only a part of the path. Their r²SCAN+rVV10 barriers and other energies differed by a mean 0.018 eV (under 2%), and by at most 0.05 eV but for two reaction energies (0.13 and 0.28 eV), whose searches probably found different products. The other 2 weren't compared. RPBE has no dispersion term, so can put a state that dispersion binds, as it does a large adsorbed molecule, far too high. The methods' agreement is therefore also counted without it."], "members": [{"member": "to *NH (a back bond)", "note": "Its own record lists a doubt. It's to the lowest product found, which is at another bond or site than the path. The path's own is +0.48 eV in r²SCAN+rVV10.", "r²SCAN+rVV10": -1.3, "HSE06-D3(BJ)": -1.1, "rev-vdW-DF2": -1.09, "RPBE": -0.6}, {"member": "to *O (a back bond)", "note": "Its own record lists a doubt. It's to the lowest product found. The path's own is -0.56 eV in r²SCAN+rVV10. ", "r²SCAN+rVV10": -0.85, "HSE06-D3(BJ)": -0.71, "rev-vdW-DF2": -0.73, "RPBE": -0.52}], "agreement": {"margin": 0.03, "all methods but RPBE": {"on_each_member's_sign": {"agree": 2, "disagree": 0}, "on_each_pair's_order": {"agree": 1, "disagree": 0}}, "all methods": {"on_each_member's_sign": {"agree": 2, "disagree": 0}, "on_each_pair's_order": {"agree": 1, "disagree": 0}}, "HSE06-D3(BJ) against r²SCAN+rVV10": {"on_each_member's_sign": {"agree": 2, "disagree": 0}, "on_each_pair's_order": {"agree": 1, "disagree": 0}, "mean_difference": 0.17, "mean_absolute_difference_as_percent_of_the_mean_size": 15.8, "mean_absolute_difference_in_changes_between_members_as_percent_of_their_mean_size": 13.3}, "rev-vdW-DF2 against r²SCAN+rVV10": {"on_each_member's_sign": {"agree": 2, "disagree": 0}, "on_each_pair's_order": {"agree": 1, "disagree": 0}, "mean_difference": 0.165, "mean_absolute_difference_as_percent_of_the_mean_size": 15.3, "mean_absolute_difference_in_changes_between_members_as_percent_of_their_mean_size": 20.0}, "RPBE against r²SCAN+rVV10": {"on_each_member's_sign": {"agree": 2, "disagree": 0}, "on_each_pair's_order": {"agree": 1, "disagree": 0}, "mean_difference": 0.515, "mean_absolute_difference_as_percent_of_the_mean_size": 47.9, "mean_absolute_difference_in_changes_between_members_as_percent_of_their_mean_size": 82.2}}}]}